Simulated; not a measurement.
{"formula": "RbNaNiAs2", "space_group": "Cmcm", "property": "band gap under pressure", "method": {"name": "r²SCAN, from cells of slightly less and more volume with the shape and atoms relaxed, at 0 K", "program": "dft", "known_error": "In our tests of r²SCAN on nine mostly stiff crystals without moments, the gap's dE/d ln V was on average 1.0 eV from the measured one and its dE/dP 7 meV per GPa, though a soft crystal's error per GPa can be many times that."}, "caution": "Some of these results are doubtful; see the notes after them.", "values": {"gap_slope_with_pressure_meV_per_GPa": -24.3, "gap_slope_with_log_volume_eV": 0.69, "least_direct_gap_slope_with_log_volume_eV": 0.36, "hydrostatic_bulk_modulus_GPa": 28.5}, "structure": {"cell": {"a": 6.769, "b": 12.556, "c": 5.686}, "sites": [["Rb", "4c", 0, 0.3928, 0.25], ["Na", "4c", 0, 0.7982, 0.25], ["Ni", "4a", 0, 0, 0], ["As", "8g", 0.1785, 0.1126, 0.25]], "relaxed_in": "r²SCAN", "starting_structure": "a calculated one, made by putting other elements into a structure from the Materials Project or the Crystallography Open Database and relaxing it with the learned potential PET-OMat"}, "ground_state": {"method": "r²SCAN", "program": "dft", "energy_above_hull_meV_per_atom": 0, "band_gap_eV": 0.4, "magnetic_order": "none"}, "notes_on_the_results": {"notes": ["With 2% less and more volume (steps of 0.02 in ln V), and the shape and atoms relaxed, the pressure changes by +0.60 and −0.54 GPa, which is a bulk modulus of 28.5 GPa. Each 1% of volume changes a by 0.39%, b by 0.29% and c by 0.32%.", "The r²SCAN gap changes by −15 meV when squeezed and by +13 meV when stretched, so dE/d ln V is 0.69 eV and dE/dP is −24.3 meV per GPa.", "The least direct gap changes by −8 meV when squeezed and by +7 meV when stretched, so its dE/d ln V is 0.36 eV and its dE/dP is −12.7 meV per GPa.", "A slope of under 1 eV in the volume is within the method's error, so even its sign is unsure.", "The remaining notes are on the crystal's structure and ground state.", "In r²SCAN, a gap as narrow as this crystal's is often half the real one, or less."]}, "run_times": {"this_property": ["r²SCAN relaxation in a fixed cell, 6 runs (10 atoms, 160 k-points): from 5 s (2 steps) to 12 s (3 steps) on 16 vCPUs, summing to 42 s.", "r²SCAN single point with band energies, 3 runs (10 atoms, 96 k-points, bands at 37 k-points): 11 to 12 s each on 4 vCPUs (AMD EPYC), summing to 34 s.", "Together these used 13 vCPU-minutes."]}}